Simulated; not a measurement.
{"formula": "Y3Pd2Ge3", "space_group": "Cmcm", "property": "relaxed structure and formation energy", "method": {"name": "r²SCAN", "program": "dft", "known_error": "On alloys and other crystals with few anions or none in our tests, it missed measured formation enthalpies by 0.05 eV per atom and volumes by 1.5% on average. Its competing phases and elements may have used any of our builds. Put on one zero, their energies agreed within 0.13 meV per atom in nine of ten, but about one magnetic run in fifty ended in another state."}, "notes": ["A learned potential took the relaxation's first steps, and DFT finished it. No distortion of lower symmetry was looked for, except any that an order of spins or orbitals brings, so the crystal may be unstable against one.", "The hull is built from a list of measured and predicted phases of these elements, in the same method. Most of those were relaxed by a learned potential and then loosely by DFT, which in a few left the potential's cell as it was.", "In our tests the cohesive energies of 22 transition metals missed by 0.4 eV per atom on average, and a compound carries its elements' errors in proportion.", "The states at the Fermi level are averaged over about 0.1 eV.", "A label such as Y1 counts that element's sites, in the structure's order.", "The formation energy is relative to hcp Y (ferromagnetic in r²SCAN, unlike the real metal; the moments lower that metal by about 40 meV per Y atom), fcc Pd (ferromagnetic in r²SCAN, unlike the real metal; the moments lower that metal by about 10 meV per Pd atom) and diamond Ge.", "Our list of phases has no other structure of this formula, so none was compared."], "values": {"formation_energy_eV_per_atom": -1.029, "energy_above_hull_meV_per_atom": 5, "cohesive_energy_eV_per_atom": 5.05, "band_gap_eV": 0.0, "states_at_fermi_level_per_eV_per_atom": 0.27, "unenhanced_sommerfeld_coefficient_mJ_per_K2_per_mol_of_atoms": 0.64, "density_g_per_cm3": 7.09, "volume_Å3_per_atom": 20.43, "magnetic_order": "none", "dimensions_of_bonding": 3, "is_polar": false, "nearest_neighbours_Å": {"Pd–Ge": 2.52, "Y–Ge": 3.03}, "neighbours": {"Y1": "5 Ge (2 at 3.05, 1 at 3.06 and 2 at 3.08 Å), 4 Pd at 3.12 Å and 6 Y (2 at 3.53 and 4 at 3.81 Å)", "Y2": "7 Ge at 3.03 to 3.29 Å, 4 Pd (1 at 3.07, 2 at 3.08 and 1 at 3.22 Å) and 4 Y (1 at 3.53, 1 at 3.67 and 2 at 3.81 Å)", "Pd": "4 Ge (2 at 2.52, 1 at 2.63 and 1 at 2.84 Å) and 6 Y at 3.07 to 3.22 Å", "Ge1": "2 Pd at 2.63 Å (110° apart) and 7 Y (4 at 3.05, 1 at 3.06 and 2 at 3.08 Å)", "Ge2": "3 Pd (2 at 2.52 and 1 at 2.84 Å), 1 Ge at 2.57 Å and 6 Y at 3.03 to 3.29 Å"}, "shortest_distances_of_other_pairs_Å": {"Pd–Pd": 3.77}, "lowest_mixture_of_other_formulas": [{"formula": "YPdGe", "space_group": "Pmmn", "share_of_atoms": 0.75, "formation_energy_eV_per_atom": -1.053, "structure_is_by_analogy": true}, {"formula": "YGe", "space_group": "Cmcm", "share_of_atoms": 0.25, "formation_energy_eV_per_atom": -0.977, "structure_is_from": "the Materials Project"}], "energy_above_that_mixture_meV_per_atom": 5}, "structure": {"cell": {"a": 4.316, "b": 10.518, "c": 14.404}, "sites": [["Y", "4c", 0, 0.1342, 0.25], ["Y", "8f", 0, 0.4078, 0.1083], ["Pd", "8f", 0, 0.3007, 0.6009], ["Ge", "4c", 0, 0.8428, 0.25], ["Ge", "8f", 0, 0.1099, 0.0388]], "relaxed_in": "r²SCAN", "before_relaxation": {"source": "a calculated one from the Alexandria database", "space_group": "Cmcm", "cell": {"a": 4.336, "b": 10.583, "c": 14.413}, "sites": [["Y", "4c", 0, 0.1376, 0.25], ["Y", "8f", 0, 0.4122, 0.1096], ["Pd", "8f", 0, 0.2965, 0.6], ["Ge", "4c", 0, 0.8467, 0.25], ["Ge", "8f", 0, 0.111, 0.0388]]}}, "notes_on_the_results": {"notes": ["The relaxed crystal is itself among the listed phases, one built by analogy with a form of Y₃Pd₂Si₃.", "No lower state came from starting with parallel spins.", "Its electrons could fill whole bands, but these overlap the next by at least 1.77 eV."]}, "run_times": {"relaxation_and_ground_state": ["The learned potential PET-MAD, first guess at the structure, which DFT may not use (16 atoms): 9 s on 4 vCPUs (AMD EPYC).", "r²SCAN single point, 2 runs (16 atoms): 43 s (120 k-points, light settings) and 47 s (40 k-points, spin-polarised) on 4 vCPUs (Intel Xeon).", "r²SCAN single point, 3 runs (16 atoms): from 7 s (288 k-points) to 26 s (120 k-points, spin-polarised, light settings) on 16 vCPUs, summing to 51 s.", "r²SCAN relaxation (16 atoms, 120 k-points, 5 steps): 21 s on 16 vCPUs (Intel Xeon).", "r²SCAN single point with band energies (16 atoms, 180 k-points, bands at 147 k-points): 38 s on 16 vCPUs (Intel Xeon).", "Together these used 36 vCPU-minutes."]}}